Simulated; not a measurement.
{"formula": "Ti3TaW", "space_group": "C2/m", "property": "relaxed structure and formation energy", "method": {"name": "r²SCAN", "program": "dft", "known_error": "On alloys and other crystals with few anions or none in our tests, it missed measured formation enthalpies by 0.05 eV per atom and volumes by 1.5% on average. Its competing phases and elements may have used any of our builds. Put on one zero, their energies agreed within 0.13 meV per atom in nine of ten, but about one magnetic run in fifty ended in another state."}, "notes": ["A learned potential took the relaxation's first steps, and DFT finished it. No distortion of lower symmetry was looked for, except any that an order of spins or orbitals brings, so the crystal may be unstable against one.", "The values with spin–orbit coupling rest on a further run, with no atom moved. All the others leave it out.", "The hull is built from a list of measured and predicted phases of these elements, in the same method. Most of those were relaxed by a learned potential and then loosely by DFT, which in a few left the potential's cell as it was.", "In our tests the cohesive energies of 22 transition metals missed by 0.4 eV per atom on average, and a compound carries its elements' errors in proportion.", "The states at the Fermi level are averaged over about 0.1 eV.", "A label such as Ti1 counts that element's sites, in the structure's order.", "The formation energy is relative to ω-Ti (lower in r²SCAN than its usual form), bcc Ta and bcc W.", "Our list of phases has no other structure of this formula, so none was compared."], "structure": {"cell": {"a": 9.74, "b": 4.561, "c": 7.974, "beta": 106.95}, "sites": [["Ti", "4i", 0.1413, 0, 0.0764], ["Ti", "4i", 0.2347, 0, 0.7676], ["Ti", "4i", 0.3426, 0, 0.4554], ["Ta", "4i", 0.454, 0, 0.1573], ["W", "4i", 0.0478, 0, 0.3604]], "relaxed_in": "r²SCAN", "before_relaxation": {"source": "a calculated one from the Alexandria database", "space_group": "C2/m", "cell": {"a": 9.725, "b": 4.573, "c": 7.994, "beta": 106.64}, "sites": [["Ti", "4i", 0.1428, 0, 0.0728], ["Ti", "4i", 0.2354, 0, 0.7634], ["Ti", "4i", 0.3431, 0, 0.4555], ["Ta", "4i", 0.4541, 0, 0.1568], ["W", "4i", 0.0487, 0, 0.3596]]}}, "values": {"formation_energy_eV_per_atom": 0.02, "energy_above_hull_meV_per_atom": 63, "cohesive_energy_eV_per_atom": 5.97, "band_gap_eV": 0.0, "states_at_fermi_level_per_eV_per_atom": 1.19, "unenhanced_sommerfeld_coefficient_mJ_per_K2_per_mol_of_atoms": 2.81, "density_g_per_cm3": 9.97, "volume_Å3_per_atom": 16.94, "magnetic_order": "none", "formation_energy_with_spin_orbit_eV_per_atom": 0.026, "band_gap_with_spin_orbit_eV": 0.0, "states_at_fermi_level_with_spin_orbit_per_eV_per_atom": 1.2, "dimensions_of_bonding": 3, "is_polar": false, "nearest_neighbours_Å": {"Ti–W": 2.64, "Ti–Ti": 2.67, "Ta–W": 2.79}, "neighbours": {"Ti1": "5 Ti at 2.67 to 3.09 Å, 2 W at 2.68 and 3.43 Å and 5 Ta (3 at 2.92 and 2 at 3.10 Å)", "Ti2": "4 W (1 at 2.64, 1 at 3.23 and 2 at 3.46 Å), 6 Ti at 2.71 to 2.97 Å and 4 Ta (1 at 2.91, 2 at 3.10 and 1 at 3.22 Å)", "Ti3": "5 W (3 at 2.75 and 2 at 3.26 Å), 7 Ti at 2.85 to 3.12 Å and 2 Ta at 2.89 and 3.15 Å", "Ta": "2 W at 2.79 Å, 11 Ti at 2.89 to 3.22 Å and 1 Ta at 2.90 Å", "W": "11 Ti (5 at 2.64 to 2.75 and 6 at 3.23 to 3.46 Å), 1 W at 2.65 Å and 2 Ta at 2.79 Å"}, "lowest_mixture_of_other_formulas": [{"formula": "Ti", "share_of_atoms": 0.6}, {"formula": "TaW", "space_group": "Imma", "share_of_atoms": 0.4, "formation_energy_eV_per_atom": -0.107, "structure_is_from": "OQMD"}], "energy_above_that_mixture_meV_per_atom": 63}, "notes_on_the_results": {"notes": ["No lower state came from starting with parallel or opposed spins. The first, coarse run had moments, which died in the relaxation."]}, "run_times": {"relaxation_and_ground_state": ["The learned potential PET-MAD, first guess at the structure, which DFT may not use (10 atoms): 13 s on 4 vCPUs (AMD EPYC).", "r²SCAN single point, 4 runs (10 atoms): from 13 s (200 k-points, light settings) to 23 s (64 k-points, spin-polarised) on 4 vCPUs (AMD EPYC), summing to 64 s.", "r²SCAN single point, 17 runs: from 9 s (10 atoms, 200 k-points, spin-polarised, light settings) to 23 s (20 atoms, 120 k-points, spin-polarised, light settings) on 16 vCPUs (AMD EPYC), summing to 4.2 min.", "r²SCAN relaxation, 2 runs (10 atoms, 240 k-points, spin-polarised, 8 steps): 33 to 57 s each on 16 vCPUs.", "r²SCAN single point with band energies (10 atoms, 288 k-points, bands at 369 k-points): 17 s on 16 vCPUs (AMD EPYC).", "r²SCAN single point with density of states (10 atoms, 128 k-points, 1,024-point k-mesh for the density of states): 9 s on 16 vCPUs (AMD EPYC).", "r²SCAN+SOC single point with density of states (10 atoms, 128 k-points, 1,024-point k-mesh for the density of states): 37 s on 16 vCPUs (AMD EPYC).", "Together these used 1.9 vCPU-hours."]}}